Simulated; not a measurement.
{"material": "amorphous As₂₉Ge₁₅Se₅₆", "family": "infrared chalcogenide glasses", "design": {"base": "Se", "second": "Ge", "second_percent": 15, "third": "As", "third_percent": 29, "fourth": null, "fourth_percent": 0}, "nominal_atomic_percent": {"As": 29.0, "Ge": 15.0, "Se": 56.0}, "method": "One cell of this glass, which learned potentials quenched from the melt and DFT then relaxed. One cell's values scatter about the glass's. The melts were cooled under a load, which was chosen to bring six trial glasses near their measured densities. So fast a quench leaves more disorder than a real glass has, and the composition may really crystallise or unmix. VASP then calculated the cells in r²SCAN+rVV10 at one k-point, without spin. A cell counts as relaxed if no force is over 0.15 eV/Å. A learned potential proposes how the ions follow a strain or a field, and directions in which it slides are pinned. That can leave one cell's modulus a fifth too high. The moduli are Voigt's averages, an upper bound. Neighbours are counted within 0.4 Å of the sum of their covalent radii but not across four-membered rings, and their means are over the atoms. The mean bond length averages each kind of bond's median. The formation energy is from the elements' crystals and molecules, whose runs had their own cutoff and k-meshes, with no correction. The electrons' responses are plain r²SCAN's. The spectrum is of independent electrons on a finer mesh, with the empty bands raised by HSE06's shift. Tauc's line is fitted where α is 100,000 to 400,000 per cm. The index is at 1550 nm, from that spectrum alone. The index leaves out the defects' absorption, below the Tauc gap or under 0.25 eV in r²SCAN. A nearly gapless cell's index can be a fifth from the others'.", "check_against_measurements": {"summary": "Against measurements on chalcogenide films and glasses, this method's mean error, and its root-mean-square error in a change, were: density 3% low and 4% (32 cases, and 1 with no value); Young's modulus 14% low and 20% (32 cases); index 7% high and 11% (18 cases); dielectric constant κ 4% high and 24% (8 cases, and 2 with no value); Tauc gap 22% low and 29% (27 cases). Over amorphous materials of all sorts, they were 1% high and 2% for 50 bond lengths, and 1% high and 13% for 53 coordination numbers. Between like materials the Tauc gap did no better than predicting no change. There were too few cases to judge dielectric constant κ. No formation energy or thermal conductivity was compared.", "properties": {"density": {"bar": "met", "least_change_taken_as_resolved": "10%"}, "Young's modulus": {"bar": "missed, with an error in a change of 20%, against a bar of 13% and 44% for predicting no change", "least_change_taken_as_resolved": "22%"}, "refractive index": {"bar": "missed, with an error in a change of 11%, against a bar of 3.5% and 22% for predicting no change", "least_change_taken_as_resolved": "13%"}, "mean bond length": {"bar": "missed, with an error in a change of 2.7% among films, against a bar of 2% and 22% for predicting no change", "least_change_taken_as_resolved": "4%"}, "mean coordination number": {"bar": "missed, with an error in a change of 13% (15% among films), against a bar of 10% and 69% for predicting no change", "least_change_taken_as_resolved": "17%"}}, "failed": {"Tauc gap, between like materials": "an error in a change of 29%, against a bar of 9% and 24% for predicting no change"}}, "atoms_in_the_cell": {"As": 28, "Ge": 15, "Se": 55}, "density_g_per_cm3": 4.17, "youngs_modulus_gpa": 13.988, "mean_coordination": 2.592, "mean_bond_length_angstrom": 2.413, "formation_energy_ev_per_atom": -0.09, "static_dielectric_constant": 9.494, "refractive_index": 2.643, "tauc_gap_ev": 1.689, "bulk_modulus_gpa": 9.846, "shear_modulus_gpa": 5.536, "electronic_dielectric_constant": 6.657, "hse06_gap_between_levels_at_gamma_ev": 1.526, "failures": [], "structure_from_the_learned_potential": {"cubic_cell_side_angstrom": 14.41, "positions_angstrom": {"As": [[4.277, 10.252, 2.932], [11.663, 4.133, 4.155], [14.312, 1.272, 8.159], [11.816, 2.514, 14.137], [13.542, 4.447, 5.813], [4.315, 2.24, 7.253], [6.771, 4.732, 1.456], [9.657, 13.199, 6.375], [14.211, 1.948, 13.679], [6.64, 8.286, 9.698], [8.784, 3.503, 2.28], [3.584, 13.847, 13.101], [12.4, 10.461, 0.902], [5.246, 3.173, 9.325], [11.726, 0.157, 5.503], [1.042, 8.831, 7.043], [5.52, 8.046, 6.393], [12.842, 8.495, 9.481], [11.582, 13.664, 0.548], [8.413, 2.178, 12.623], [0.451, 7.887, 14.299], [6.182, 10.726, 9.538], [13.151, 13.691, 7.283], [0.921, 12.739, 6.562], [6.034, 0.36, 7.53], [10.14, 0.32, 2.406], [12.893, 10.968, 9.225], [1.871, 6.542, 6.321]], "Ge": [[0.365, 3.153, 2.724], [1.554, 10.714, 13.396], [0.952, 13.393, 10.913], [4.695, 4.318, 12.379], [2.678, 4.086, 0.255], [10.896, 11.549, 3.898], [10.134, 9.868, 11.047], [2.695, 11.051, 4.701], [7.182, 4.308, 12.251], [9.21, 0.909, 9.095], [9.921, 3.549, 11.209], [8.328, 5.813, 4.583], [5.404, 11.819, 0.101], [5.841, 11.631, 5.972], [7.424, 9.415, 12.758]], "Se": [[7.637, 0.776, 10.867], [7.679, 6.838, 6.608], [9.541, 8.386, 12.824], [13.22, 7.969, 7.151], [0.616, 4.218, 13.536], [7.994, 5.655, 14.02], [12.654, 13.129, 3.799], [12.978, 4.619, 2.141], [6.998, 10.16, 0.554], [3.954, 6.735, 5.04], [1.973, 0.109, 7.791], [1.015, 8.818, 12.12], [10.599, 10.983, 6.146], [0.228, 2.466, 4.982], [8.381, 5.192, 10.389], [11.971, 11.274, 11.466], [0.854, 11.333, 9.697], [8.967, 12.781, 3.177], [1.366, 9.787, 1.15], [7.097, 6.737, 2.757], [10.462, 11.613, 14.364], [13.781, 0.664, 10.491], [3.464, 4.432, 10.374], [10.971, 2.453, 9.396], [10.438, 8.693, 9.034], [6.366, 10.282, 4.08], [4.241, 12.483, 2.01], [5.84, 13.885, 5.297], [7.99, 11.273, 11.186], [5.673, 4.193, 7.245], [11.173, 0.465, 12.921], [3.845, 5.988, 13.884], [7.469, 10.855, 7.536], [0.787, 9.605, 4.801], [0.343, 1.148, 1.473], [10.69, 6.293, 4.488], [0.415, 12.805, 13.222], [11.702, 4.349, 12.549], [5.64, 8.161, 11.896], [3.225, 14.206, 10.777], [12.473, 8.257, 14.323], [6.032, 13.738, 13.301], [8.052, 1.301, 1.653], [1.688, 4.938, 7.856], [3.821, 11.265, 12.711], [11.381, 9.51, 2.846], [4.667, 7.499, 8.604], [0.268, 6.137, 4.551], [4.156, 2.41, 13.807], [2.534, 4.149, 2.584], [1.799, 13.224, 4.341], [10.176, 13.203, 8.755], [8.069, 1.588, 7.16], [7.927, 3.492, 4.529], [3.743, 10.961, 6.863]]}}, "structure_relaxed_by_dft": {"cubic_cell_side_angstrom": 14.42, "positions_angstrom": {"As": [[4.324, 10.232, 2.868], [11.699, 4.16, 4.185], [14.02, 1.019, 8.076], [11.9, 2.568, 14.097], [13.615, 4.388, 5.812], [4.332, 2.282, 7.426], [6.89, 4.789, 1.495], [9.54, 13.197, 6.393], [14.282, 2.059, 13.572], [6.418, 8.515, 9.603], [8.911, 3.589, 2.321], [3.473, 14.155, 13.15], [12.185, 10.484, 1.026], [5.352, 3.303, 9.401], [11.651, 14.391, 5.441], [1.124, 8.731, 6.925], [5.505, 8.034, 6.338], [13.824, 8.031, 9.666], [11.6, 13.69, 0.567], [8.476, 2.272, 12.598], [0.448, 8.069, 0.202], [5.703, 10.894, 9.528], [13.007, 13.357, 7.208], [0.872, 12.624, 6.517], [6.02, 0.357, 7.602], [10.118, 0.313, 2.448], [13.359, 10.527, 9.378], [1.986, 6.45, 6.221]], "Ge": [[0.323, 3.092, 2.671], [1.543, 10.888, 13.446], [0.944, 13.389, 10.897], [4.76, 4.49, 12.418], [2.705, 4.157, 0.287], [10.533, 11.443, 3.846], [10.302, 9.437, 10.386], [2.663, 10.95, 4.589], [7.236, 4.415, 12.262], [9.228, 0.915, 9.09], [9.965, 3.651, 11.181], [8.41, 5.887, 4.659], [5.373, 11.942, 0.04], [5.747, 11.692, 5.949], [7.387, 9.596, 12.554]], "Se": [[7.731, 0.741, 10.916], [7.74, 6.93, 6.651], [9.522, 8.713, 12.673], [13.385, 7.851, 7.242], [0.638, 4.362, 13.592], [8.118, 5.707, 14.059], [12.448, 12.867, 3.735], [12.979, 4.604, 2.115], [6.931, 10.244, 0.398], [4.036, 6.682, 4.91], [1.805, 0.115, 7.658], [1.133, 8.842, 12.393], [10.264, 10.891, 6.105], [0.178, 2.358, 4.911], [8.476, 5.365, 10.443], [12.094, 10.99, 11.293], [1.26, 11.283, 9.86], [8.748, 12.856, 3.085], [1.261, 10.133, 1.251], [7.18, 6.798, 2.819], [10.451, 11.717, 14.273], [13.582, 0.426, 10.391], [3.539, 4.609, 10.413], [10.959, 2.501, 9.362], [11.743, 7.325, 10.444], [6.387, 10.332, 4.1], [4.228, 12.488, 2.016], [5.628, 13.986, 5.368], [7.344, 11.543, 11.166], [5.712, 4.22, 7.255], [11.27, 0.504, 12.923], [3.927, 6.071, 14.023], [7.257, 11.13, 7.677], [0.79, 9.462, 4.684], [0.387, 1.142, 1.331], [10.783, 6.337, 4.608], [0.286, 12.873, 13.173], [11.799, 4.41, 12.481], [5.611, 8.16, 11.846], [3.076, 0.126, 10.809], [12.473, 8.338, 14.4], [5.888, 14.065, 13.528], [8.131, 1.432, 1.618], [1.859, 4.822, 7.746], [3.745, 11.548, 12.675], [10.861, 9.417, 2.719], [4.565, 7.446, 8.511], [0.328, 6.037, 4.501], [4.246, 2.535, 13.845], [2.512, 4.067, 2.606], [1.679, 13.089, 4.259], [10.247, 13.226, 8.722], [8.049, 1.573, 7.156], [8.053, 3.551, 4.588], [3.664, 10.882, 6.757]]}}, "run_times": ["melt and quench on a learned NEP in LAMMPS, and an anneal on PET-MAD-S 1.6, 6 runs (98 to 102 atoms): 907 to 1,122 s each on 4 vCPUs (AMD EPYC).", "r²SCAN+rVV10 relaxation in VASP, 6 runs (98 to 102 atoms): 944 to 2,457 s each on 16 vCPUs (AMD EPYC).", "r²SCAN response to a field in VASP, 4 runs (98 to 102 atoms): 825 to 2,356 s each on 16 vCPUs (AMD EPYC, Intel Xeon).", "r²SCAN+rVV10 force constants in VASP, 4 runs (98 to 102 atoms): 440 to 647 s each on 16 vCPUs (AMD EPYC).", "r²SCAN+rVV10 elastic constants in VASP, 6 runs (98 to 102 atoms): 683 to 1,342 s each on 16 vCPUs (AMD EPYC).", "HSE06 levels in VASP, 4 runs (98 to 102 atoms): 202 to 253 s each on 16 vCPUs (AMD EPYC).", "r²SCAN optical spectrum in VASP, 4 runs (98 to 102 atoms): 419 to 644 s each on 16 vCPUs (AMD EPYC, Intel Xeon)."]}